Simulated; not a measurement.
{"formula": "Na2C3O2", "space_group": "C2/c", "property": "band gap", "method": {"name": "HSE06, without phonons or spin–orbit coupling, but for the values that name the coupling", "program": "dft"}, "notes": ["HSE06's band edges were sought on its k-mesh, at points where the ground state's bands lie at or near their edges, and where its own levels pointed to a narrower gap. So a place that symmetry doesn't fix is usually taken from those bands, and is only rough.", "Coordinates of k are in the reciprocal axes of the conventional cell."], "values": {"band_gap_eV": 5.09, "gap_type": "indirect, but nearly direct", "valence_top_at": "near k = (0.75, 0, −0.03)", "conduction_bottom_at": "zone-boundary point k = (1, 0, 0)", "least_direct_gap_eV": 5.11, "least_direct_gap_at": "zone-boundary point k = (1, 0, 0)", "band_gap_with_spin_orbit_eV": 5.09}, "structure": {"cell": {"a": 9.314, "b": 7.281, "c": 6.322, "beta": 119.44}, "sites": [["Na", "8f", 0.1858, 0.1211, 0.2333], ["C", "4e", 0, 0.495, 0.25], ["C", "4e", 0, 0.6949, 0.25], ["C", "4e", 0, 0.8647, 0.25], ["O", "8f", 0.1376, 0.4147, 0.3331]], "relaxed_in": "r²SCAN", "starting_structure": "a measured one from the Crystallography Open Database"}, "ground_state": {"method": "r²SCAN", "program": "dft", "energy_above_hull_meV_per_atom": 327, "band_gap_eV": 4.0, "magnetic_order": "none"}, "notes_on_the_results": {"notes": ["At their nearest, the two edges' k-points lie 0.21 Å⁻¹ apart.", "Spin–orbit coupling doesn't change the gap in r²SCAN on this structure, and so is taken not to change HSE06's."], "on_the_method": {"known_error": "In our tests on crystals other than halides to which it gave 4 to 6 eV, HSE06 missed 14 measured band gaps by 0.4 eV on average, nearly always too narrow, and 28 edges of absorption by as much, either way."}}, "run_times": {"this_property": ["HSE06 single point with band energies (14 atoms, 36 k-points, bands at 6 k-points): 16 s on 16 vCPUs (AMD EPYC).", "r²SCAN+SOC single point with band energies (14 atoms, 48 k-points, with a search for the band edges over many further k-points): 11 s on 16 vCPUs (AMD EPYC).", "Together these used 7.2 vCPU-minutes.", "Of these, the runs added for a study of the band edges with spin–orbit coupling (methods run: r²SCAN+SOC) used 2.9 vCPU-minutes.", "A calculation may also rest on runs that weren't added for it."]}}